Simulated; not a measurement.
{"formula": "SrMg14FeO16", "space_group": "Pmmm", "property": "phonon spectrum", "method": {"name": "harmonic phonons by finite displacements in r²SCAN+U", "program": "The DFT code for the forces and phonopy 4.13 for the interpolation, with our own scripts for the force constants and sums", "known_error": "In our tests of r²SCAN on magnetic insulators, mostly with a U, the highest optical frequency at Γ, without any longitudinal shift, was typically 1% from the measured one and at worst 35% (17 crystals), and the entropy, which lacks the spins' part, up to 22% too low (4)."}, "notes": ["The force constants are from frozen waves at 8 distinct wavevectors, on a superlattice that is at least 8 Å across.", "The LO–TO splitting is from Born charges and ε∞ found by perturbation theory with PBEsol+U, on the crystal as relaxed in PBEsol+U, with a U of 3.5 eV on Fe, so the longitudinal modes and the highest frequency are less sure than the rest.", "The optical frequencies at Γ are without the shift of the longitudinal modes.", "On a superlattice under 10 Å across the displacements may be off by 5% or more, since it has few of the long waves on which they rest.", "The sums over the modes are given whether or not the crystal survives to each temperature, and leave out anharmonicity, thermal expansion and the spins' part.", "But for a few atoms, the crystal's cell is nearly 16 copies of a smaller one.", "The smaller cell's bands and phonon branches are folded into this one's zone, so a gap may be direct, or a state or mode lie at Γ, only by that folding.", "An instability between the calculated wavevectors could be missed, as could a weak one to a uniform strain.", "The Debye temperature is that of a Debye spectrum with the same mean frequency, and can lie far from the usual one, which rests on the sound waves.", "The dispersion's lines are in the reciprocal axes of the conventional cell, and run from Γ up to the wave that doubles the primitive cell. A point with * is interpolated, which is least sure for the lowest branches, and can make a real mode imaginary. At ζ = 0 the longitudinal modes have their shift for that direction. On a superlattice under 10 Å across, a low mode with * can be off by half or more, as one was in our test of HfVGe. Only the lowest and the highest modes are listed, and … stands for the rest.", "Wavevectors q are in the reciprocal axes of the conventional cell.", "The remaining notes are on the crystal's structure and ground state.", "In our tests on oxides, the gap in r²SCAN with a U missed measured ones by 0.5 eV on average, and was about as often too wide as too narrow.", "r²SCAN+U can choose the wrong magnetic order, or give one to a crystal that really has none."], "caution": "The crystal's structure or ground state is in some doubt; see the notes after the results.", "structure": {"cell": {"a": 4.359, "b": 8.539, "c": 8.596}, "sites": [["Sr", "1a", 0, 0, 0], ["Mg", "1c", 0, 0, 0.5], ["Mg", "1g", 0, 0.5, 0.5], ["Mg", "2o", 0.5, 0.2597, 0], ["Mg", "2p", 0.5, 0.2519, 0.5], ["Mg", "2s", 0.5, 0, 0.26], ["Mg", "2t", 0.5, 0.5, 0.2507], ["Mg", "4u", 0, 0.2559, 0.2578], ["Fe", "1e", 0, 0.5, 0], ["O", "1b", 0.5, 0, 0], ["O", "1d", 0.5, 0, 0.5], ["O", "1f", 0.5, 0.5, 0], ["O", "1h", 0.5, 0.5, 0.5], ["O", "2m", 0, 0.2704, 0], ["O", "2n", 0, 0.2528, 0.5], ["O", "2q", 0, 0, 0.2717], ["O", "2r", 0, 0.5, 0.2621], ["O", "4v", 0.5, 0.2501, 0.2496]], "relaxed_in": "r²SCAN+U (U = 2.5 eV on Fe)", "starting_structure": "a calculated one from the Materials Project"}, "values": {"has_imaginary_modes": false, "highest_frequency_cm-1": 798, "optical_frequencies_at_gamma_cm-1": [35, 66, 128, 168, 174, 194, 199, 202, 205, 210, 216, 218, 234, 243, 243, 245, 246, 259, 263, 263, 275, 278, 280, 281, 281, 282, 284, 286, 300, 303, 303, 304, 304, 305, 306, 307, 311, 313, 314, 316, 318, 323, 325, 328, 331, 334, 341, 341, 342, 349, 357, 358, 359, 361, 362, 379, 380, 383, 391, 391, 396, 403, 403, 406, 406, 413, 417, 428, 439, 440, 440, 449, 454, 454, 460, 460, 468, 470, 506, 508, 514, 519, 550, 558, 572, 593, 597, 599, 624, 634, 659, 695, 705], "highest_longitudinal_frequency_at_gamma_cm-1": 745, "frequencies_at_zone_boundary_cm-1": {"q = (0, 1/2, 0)": [28, 95, 107, 107, 119, 124, 160, 167, 170, 186, 194, 197, 201, 215, 218, 227, 234, 244, 247, 250, 262, 262, 270, 275, 279, 280, 280, 285, 288, 288, 289, 292, 295, 295, 297, 298, 301, 301, 306, 313, 314, 316, 317, 321, 322, 331, 334, 334, 336, 339, 340, 344, 353, 358, 361, 363, 371, 377, 385, 385, 390, 392, 394, 401, 403, 403, 403, 414, 415, 420, 423, 429, 440, 449, 452, 454, 460, 464, 488, 491, 493, 514, 514, 522, 525, 534, 541, 586, 592, 605, 619, 635, 669, 697, 705, 727], "q = (0, 0, 1/2)": [59, 94, 96, 104, 111, 128, 155, 155, 159, 177, 199, 204, 210, 229, 232, 234, 234, 239, 243, 250, 254, 261, 270, 272, 276, 276, 282, 285, 286, 287, 293, 294, 295, 298, 303, 305, 307, 309, 311, 312, 313, 313, 315, 324, 327, 329, 331, 333, 336, 338, 346, 348, 349, 354, 360, 363, 365, 379, 380, 382, 383, 389, 395, 397, 399, 408, 414, 415, 424, 428, 430, 434, 435, 442, 446, 461, 466, 471, 475, 482, 483, 501, 510, 518, 524, 537, 555, 586, 597, 608, 609, 624, 668, 695, 705, 734], "q = (0, 1/2, 1/2)": [77, 102, 112, 123, 130, 132, 139, 145, 156, 167, 189, 219, 227, 229, 231, 231, 242, 248, 262, 264, 265, 266, 266, 267, 268, 269, 270, 274, 275, 278, 280, 286, 287, 290, 291, 294, 297, 300, 302, 303, 316, 318, 319, 331, 331, 332, 340, 342, 344, 344, 354, 354, 354, 356, 358, 360, 366, 368, 373, 380, 384, 386, 391, 392, 398, 401, 413, 414, 416, 418, 428, 437, 438, 439, 443, 464, 472, 481, 484, 486, 498, 503, 512, 520, 520, 536, 549, 563, 579, 605, 632, 634, 676, 700, 705, 745], "q = (1/2, 0, 0)": [131, 133, 143, 158, 167, 197, 203, 204, 218, 219, 221, 222, 222, 226, 226, 228, 229, 232, 237, 237, 238, 245, 251, 256, 261, 263, 263, 268, 280, 281, 281, 284, 294, 295, 301, 302, 302, 305, 309, 310, 314, 315, 318, 318, 319, 333, 336, 340, 344, 347, 355, 360, 361, 362, 366, 367, 374, 374, 391, 392, 393, 395, 403, 404, 406, 409, 422, 424, 426, 439, 450, 462, 464, 479, 480, 487, 490, 512, 512, 515, 530, 538, 543, 546, 548, 552, 554, 555, 563, 569, 574, 620, 631, 633, 664, 793], "q = (1/2, 0, 1/2)": [135, 145, 145, 165, 165, 187, 208, 210, 214, 219, 221, 221, 223, 225, 229, 234, 236, 243, 244, 248, 249, 255, 257, 257, 260, 261, 263, 265, 265, 270, 272, 275, 285, 289, 294, 296, 302, 307, 307, 308, 308, 319, 320, 321, 327, 329, 339, 341, 341, 342, 348, 355, 361, 363, 369, 371, 378, 385, 388, 388, 401, 407, 408, 412, 418, 434, 435, 437, 440, 441, 447, 450, 453, 455, 464, 473, 473, 480, 491, 502, 513, 540, 549, 555, 556, 556, 556, 565, 570, 576, 577, 620, 627, 649, 669, 796], "q = (1/2, 1/2, 0)": [139, 149, 153, 158, 166, 189, 199, 205, 212, 216, 220, 220, 226, 229, 230, 232, 233, 235, 244, 246, 250, 251, 255, 257, 258, 261, 262, 265, 266, 268, 270, 286, 286, 288, 292, 296, 298, 305, 310, 312, 313, 321, 327, 333, 334, 336, 338, 339, 341, 342, 351, 351, 354, 369, 371, 373, 377, 377, 379, 390, 398, 403, 407, 409, 414, 428, 431, 433, 438, 438, 446, 447, 456, 458, 470, 479, 480, 480, 497, 499, 514, 520, 545, 550, 551, 555, 565, 570, 572, 579, 582, 632, 633, 648, 658, 795], "q = (1/2, 1/2, 1/2)": [145, 152, 153, 164, 167, 201, 202, 205, 209, 210, 211, 213, 217, 219, 219, 224, 234, 237, 243, 245, 249, 249, 250, 251, 252, 254, 258, 263, 276, 285, 290, 292, 298, 298, 301, 302, 303, 304, 312, 318, 320, 321, 321, 323, 326, 334, 339, 349, 349, 350, 360, 368, 369, 369, 372, 372, 376, 380, 381, 383, 391, 391, 392, 396, 403, 424, 431, 439, 442, 445, 449, 451, 452, 452, 455, 463, 471, 488, 495, 495, 499, 504, 540, 542, 553, 557, 564, 580, 584, 584, 585, 632, 633, 660, 663, 798]}, "dispersion_cm-1": {"(ζ, 0, 0)": {"ζ = 0": [0, 0, 0, 35, 66, 130, 168, 174, 194, 199, 202, 205, 210, 216, 218, 234, 243, "…", 624, 634, 659, 695, 745], "ζ = 1/4*": [80, 89, 105, 117, 143, 171, 185, 186, 191, 200, 206, 216, 220, 225, 240, "…", 622, 634, 646, 677, 771], "ζ = 1/2": [131, 133, 143, 158, 167, 197, 203, 204, 218, 219, 221, 222, 222, 226, 226, "…", 620, 631, 633, 664, 793]}, "(0, ζ, 0)": {"ζ = 0": [0, 0, 0, 35, 92, 128, 168, 174, 199, 199, 202, 205, 210, 216, 218, 234, 243, "…", 634, 659, 695, 705, 714], "ζ = 1/4*": [30, 55, 61, 84, 108, 126, 156, 169, 193, 199, 199, 200, 209, 218, 222, 229, "…", 635, 664, 695, 705, 721], "ζ = 1/2": [28, 95, 107, 107, 119, 124, 160, 167, 170, 186, 194, 197, 201, 215, 218, "…", 635, 669, 697, 705, 727]}, "(0, 0, ζ)": {"ζ = 0": [0, 0, 0, 66, 77, 128, 173, 174, 194, 199, 202, 205, 210, 217, 218, 234, 243, "…", 624, 659, 695, 705, 717], "ζ = 1/4*": [50, 53, 74, 78, 92, 125, 163, 166, 172, 200, 205, 208, 211, 215, 231, "…", 624, 664, 695, 705, 726], "ζ = 1/2": [59, 94, 96, 104, 111, 128, 155, 155, 159, 177, 199, 204, 210, 229, 232, "…", 624, 668, 695, 705, 734]}}, "density_of_states": {"bin_width_cm-1": 40, "percent_of_modes": [0, 1, 2, 3, 4, 8, 13, 14, 11, 10, 9, 6, 5, 5, 3, 2, 2, 1, 0, 1]}, "mean_frequency_cm-1": 361, "mean_frequency_by_element_cm-1": {"Sr": 216, "Mg": 319, "Fe": 237, "O": 414}, "debye_temperature_of_the_mean_frequency_K": 692, "widest_gap_cm-1": 9, "branch_groups": [{"branches": 95, "range_cm-1": [0, 705], "kinetic_energy_percent": {"O": 50, "Mg": 44}}, {"branches": 1, "range_cm-1": [714, 798], "kinetic_energy_percent": {"O": 87}}], "zero_point_energy_meV_per_atom": 67.1, "vibrational_free_energy_meV_per_atom": {"50 K": 67, "100 K": 66, "200 K": 60, "298 K": 47, "600 K": -30, "1000 K": -187}, "vibrational_entropy_J_per_K_mol_atoms": {"50 K": 0.4, "100 K": 2.4, "200 K": 9.5, "298 K": 16.3, "600 K": 31.5, "1000 K": 43.7}, "isochoric_heat_capacity_J_per_K_mol_atoms": {"50 K": 1.1, "100 K": 5.8, "200 K": 14.9, "298 K": 19.2, "600 K": 23.3, "1000 K": 24.3}, "isochoric_specific_heat_at_298_K_J_per_g_K": 0.833, "mean_on_site_force_constant_N_per_m": {"Sr": 332, "Mg": 163, "Fe": 226, "O": 180}, "rms_displacement_along_one_axis_at_298_K_Å": {"Sr": 0.067, "Mg": 0.071, "Fe": 0.063, "O": 0.076}, "rms_displacement_along_one_axis_at_0_K_Å": {"Sr": 0.035, "Mg": 0.05, "Fe": 0.039, "O": 0.055}, "rms_displacement_by_axis_at_298_K_Å": {"Sr": {"a": 0.05, "b": 0.068, "c": 0.08}, "Mg": {"a": 0.073, "b": 0.069, "c": 0.07}, "Fe": {"a": 0.062, "b": 0.056, "c": 0.071}, "O": {"a": 0.072, "b": 0.075, "c": 0.081}}}, "ground_state": {"method": "r²SCAN+U", "program": "dft", "energy_above_hull_meV_per_atom": 110, "magnetic_order": "antiferromagnetic"}, "notes_on_the_results": {"notes": ["The zone's boundary is listed only where a wave doubles the cell. The softest mode there has 40% of its kinetic energy on Sr, 40% on O and 20% on Mg, and moves the atoms mostly along c. O moves furthest.", "The forces are those of its calculated antiferromagnetic order at 0 K.", "The remaining notes are on the crystal's structure and ground state.", "The lowest calculated mixture of competing phases rests on the fitted energy of Fe, with which that metal's compounds are usually off by 0.1 eV for each of its atoms, and seldom by over 0.3. Alloys and other metal-rich compounds of Fe are left out in r²SCAN+U, and one of them might lower the mixture."]}, "run_times": {"this_property": ["r²SCAN+U single point, 146 runs (spin-polarised): from 22 s (64 atoms, 32 k-points) to 5.8 min (128 atoms, 16 k-points) on 16 vCPUs, summing to 5.2 h.", "PBEsol+U single point, 3 runs (64 atoms, spin-polarised): from 15 s (3×3×3 k-mesh) to 31 s (81 k-points) on 16 vCPUs (Intel Xeon), summing to 62 s.", "PBEsol+U search for the lowest filling of the orbitals (64 atoms, 9 k-points, spin-polarised, light settings): 80 s on 16 vCPUs (Intel Xeon).", "PBEsol+U relaxation (64 atoms, 3×3×3 k-mesh, spin-polarised, 5 steps): 26 s on 16 vCPUs (Intel Xeon).", "PBEsol+U single point with band energies, 2 runs (64 atoms, 81 k-points, spin-polarised): 39 s (bands at 33 k-points) and 40 s (bands at 8 k-points) on 16 vCPUs.", "PBEsol+U DFPT permittivity and Born charges with their ground state (64 atoms, 3×3×3 k-mesh, further k-points of its own for the field's response, spin-polarised): 8.8 min on 16 vCPUs (AMD EPYC).", "phonopy, phonon spectrum and thermal properties from given force constants (32 atoms): 14 s on 4 vCPUs (Intel Xeon).", "phonopy, phonon density of states from given force constants (32 atoms): 4 s on 4 vCPUs (Intel Xeon).", "phonopy, phonon dispersion from given force constants (32 atoms): 3 s on 4 vCPUs (Intel Xeon).", "Together these used 87 vCPU-hours."]}}